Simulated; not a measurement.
{"formula": "MgNi2O4", "space_group": "Cm", "property": "Bader charges", "method": {"name": "r²SCAN+U (U = 2.4 eV on Ni), with Bader's analysis of the density", "program": "our DFT code", "known_error": "In our tests on over 100 crystals, our DFT code's and VASP's mean charges of an element differed by 0.01 e in the median, and by about 0.3 e at most, in perchlorates, where our DFT code's match a calculation with all the electrons."}, "notes": ["Sites are numbered by element in the order of the structure's list, and are given only where an element's atoms differ by 0.05 e or more.", "A Bader charge is not an oxidation state: in a salt it's usually smaller, and in an alloy it also counts how the atoms share the space.", "Our own script averages the atoms' charges, and gives any maximum of the density on a bond between two like atoms of a non-metal or metalloid to those atoms.", "Electrons between the atoms, as in an electride, count as an atom's unless the density has a maximum there.", "The remaining notes are on the crystal's structure and ground state.", "r²SCAN+U can choose the wrong magnetic order, or give one to a crystal that really has none."], "caution": "The crystal's structure or ground state is in some doubt; see the notes after the results.", "values": {"mean_charges_e": {"Mg": 1.75, "Ni": 1.46, "O": -1.17}, "charges_of_unlike_sites_e": {"Ni1": 1.47, "Ni2": 1.35, "Ni3": 1.47, "Ni4": 1.48, "Ni5": 1.38, "Ni6": 1.54, "Ni7": 1.45, "Ni8": 1.47, "Ni9": 1.47, "O1": -1.17, "O2": -1.17, "O3": -1.23, "O4": -1.15, "O5": -1.16, "O6": -1.1, "O7": -1.13, "O8": -1.13, "O9": -1.2, "O10": -1.07, "O11": -1.24, "O12": -1.12, "O13": -1.16, "O14": -1.26, "O15": -1.12, "O16": -1.15, "O17": -1.14, "O18": -1.22}, "mean_basin_volumes_Å3": {"Mg": 4.9, "Ni": 7.9, "O": 12.1}}, "structure": {"cell": {"a": 10.164, "b": 5.74, "c": 14.24, "beta": 91.39}, "sites": [["Mg", "2a", 0, 0, 0], ["Mg", "2a", -0.0015, 0, 0.76], ["Mg", "2a", 0.0151, 0, 0.3814], ["Mg", "2a", 0.343, 0, 0.332], ["Mg", "2a", 0.6755, 0, 0.0465], ["Mg", "2a", 0.6701, 0, 0.6686], ["Ni", "2a", 0.1779, 0, 0.5497], ["Ni", "2a", 0.3455, 0, 0.0948], ["Ni", "2a", 0.3331, 0, 0.715], ["Ni", "2a", 0.503, 0, 0.8812], ["Ni", "2a", 0.6808, 0, 0.4268], ["Ni", "2a", 0.8469, 0, 0.2154], ["Ni", "4b", 0.0945, 0.2491, 0.2146], ["Ni", "4b", 0.2493, 0.249, 0.8797], ["Ni", "4b", 0.4269, 0.2488, 0.5479], ["O", "2a", -0.0064, 0, 0.1377], ["O", "2a", 0.0032, 0, 0.6215], ["O", "2a", 0.1611, 0, 0.2866], ["O", "2a", 0.1806, 0, 0.8091], ["O", "2a", 0.3496, 0, 0.4733], ["O", "2a", 0.3573, 0, 0.959], ["O", "2a", 0.488, 0, 0.6231], ["O", "2a", 0.5276, 0, 0.1423], ["O", "2a", 0.6491, 0, 0.8038], ["O", "2a", 0.6991, 0, 0.2939], ["O", "2a", 0.8205, 0, 0.9487], ["O", "2a", 0.8617, 0, 0.4736], ["O", "4b", 0.0949, 0.2337, 0.4751], ["O", "4b", 0.0991, 0.2648, 0.955], ["O", "4b", 0.255, 0.271, 0.1444], ["O", "4b", 0.2644, 0.221, 0.6282], ["O", "4b", 0.3996, 0.2242, 0.8011], ["O", "4b", 0.4375, 0.2724, 0.2867]], "relaxed_in": "r²SCAN+U (U = 2.4 eV on Ni)", "starting_structure": "a calculated one from the Materials Project"}, "ground_state": {"method": "r²SCAN+U", "program": "our DFT code", "energy_above_hull_meV_per_atom": 55, "magnetic_order": "ferrimagnetic"}, "notes_on_the_results": {"notes": ["The remaining notes are on the crystal's structure and ground state.", "Another structure of this formula, one from our own calculations in space group Imma, lies 51 meV per atom below the crystal.", "The crystal comes out as a metal with its U, which suits insulators: a U favours moments, and an order of charges or orbitals that would open a gap can be missed."]}, "run_times": {"this_property": ["Our DFT code, r²SCAN+U single point with Bader charges (42 atoms, 240 k-points, spin-polarised): 14 min on 16 vCPUs (Intel Xeon)."]}}